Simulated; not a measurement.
{"formula": "Ti4ON", "space_group": "I4_1md", "property": "band gap", "method": {"name": "HSE06, without phonons or spin–orbit coupling", "program": "dft", "known_error": "In our tests HSE06 closed several narrow gaps, of up to 0.3 eV, and an optical one of 0.75 eV. A zero can also be false where the real crystal has a lower symmetry."}, "notes": ["The calculation keeps the crystal's symmetry, so it could miss a gap that needs orbitals or charges to order, or atoms to pair."], "values": {"band_gap_eV": 0.0}, "structure": {"cell": {"a": 6.984, "c": 6.018}, "sites": [["Ti", "8b", 0, 0.2054, 0], ["Ti", "8b", 0, 0.2056, 0.4945], ["O", "4a", 0, 0, 0.7482], ["N", "4a", 0, 0, 0.2459]], "relaxed_in": "r²SCAN", "starting_structure": "a calculated one from the Alexandria database"}, "ground_state": {"method": "r²SCAN", "program": "dft", "energy_above_hull_meV_per_atom": 23, "band_gap_eV": 0.0, "magnetic_order": "none"}, "run_times": {"this_property": ["HSE06 single point with band energies (12 atoms, 5×5×5 k-mesh, bands at 9 k-points): 2.5 min on 16 vCPUs (AMD EPYC).", "HSE06 single point (12 atoms, 5×5×5 k-mesh): 42 s on 16 vCPUs (AMD EPYC).", "Together these used 50 vCPU-minutes."]}}